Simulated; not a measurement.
{"formula": "CaFe4P12", "space_group": "Im-3", "property": "orbital make-up of the electronic states", "method": {"name": "r²SCAN, with Löwdin's projections of the states", "program": "our DFT code", "known_error": "In our tests on 61 crystals, our DFT code and VASP agreed within 0.05 eV on a centre and 1 point on a share nine times in ten, but another choice of orbitals often changes a share by 10 to 60% of itself, and typically moves a centre by 0.1 eV, or by 0.3 for an early metal's d and 0.7 for a metal's p."}, "notes": ["Our DFT code projects the states on free atoms' orbitals, made orthogonal by Löwdin's method, and our own script averages over energy, so counts and shares are approximate.", "A shell's centre is the mean energy of the middle 80% of its filled states, over all its element's atoms, and its marks are the means around their 10% and 90% points. Its count includes its share of the bonds, so a formally empty shell has one too.", "Energies are from the Fermi level, and states are counted down to −12 eV, or −17 for P 3p. A shell may have gaps between its marks, so its centre is a mean and needn't be a level. Weight in a distant band can pull a mark far out, and the centre too.", "Densities of states are of both spins, and are converged to about 5%, except beside narrow peaks and in dips. Those at the Fermi level are averaged over about 0.1 eV, so beside a steep edge they take in its tail.", "The rest of the states lies in shells that aren't named, such as most elements' outer s, or in no orbital, as between the atoms. Most metals' empty p shells aren't projected on, so their neighbours' counts and shares take in part of that weight.", "The empty d shell of Ca is projected on for the shares, and not for the counts.", "The d shell of Ca is wide enough to take in part of the neighbours' states, so its weight at the Fermi level can be too high.", "The remaining notes are on the crystal's structure and ground state.", "r²SCAN puts the magnetic metals Cr, Fe and Co too low in energy beside many of their compounds, so one that has been made can seem unstable, most of all where that element is among its competing phases."], "caution": "The crystal's structure or ground state is in some doubt; see the notes after the results.", "structure": {"cell": {"a": 7.782}, "sites": [["Ca", "2a", 0, 0, 0], ["Fe", "8c", 0.25, 0.25, 0.25], ["P", "24g", 0, 0.1489, 0.3529]], "relaxed_in": "r²SCAN", "starting_structure": "a calculated one from the Alexandria database"}, "values": {"filled_shells": {"Fe 3d": {"electrons_per_atom": 7.1, "centre_eV": -1.56, "lower_mark_eV": -4.3, "upper_mark_eV": -0.4}, "P 3p": {"electrons_per_atom": 3.5, "centre_eV": -3.98, "lower_mark_eV": -9.2, "upper_mark_eV": -1.1}}, "states_at_the_fermi_level_per_eV_per_atom": 0.43, "mean_states_per_eV_per_atom_in_ranges_from_the_fermi_level": {"−1.5 to 0 eV": 0.95, "−0.3 to 0 eV": 0.51, "0 to 0.3 eV": 0.32, "0 to 1.5 eV": 0.086}, "shares_at_the_fermi_level_percent": {"Fe 3d": 67, "P 3p": 25, "Ca 3d": 1, "the rest": 7}, "states_at_the_fermi_level_per_eV_per_atom_of_its_element": {"Ca 3d": 0.089, "Fe 3d": 1.23, "P 3p": 0.15}}, "ground_state": {"method": "r²SCAN", "program": "our DFT code", "energy_above_hull_meV_per_atom": 30, "magnetic_order": "ferromagnetic"}, "notes_on_the_results": {"notes": ["Within 1.5 eV of the Fermi level the density of states, per eV and atom and averaged over about 0.1 eV, is highest (1.49) at −0.60 eV. It stays above half of that from −1.43 to −0.43 eV. Within 1.5 eV of the Fermi level it is lowest (0.003) at +1.15 eV.", "The remaining notes are on the crystal's structure and ground state.", "DFT often gives a metal weak moments that the real one lacks, so this one's may not be real."]}, "run_times": {"this_property": ["Our DFT code, r²SCAN single point with density of states, 2 runs (17 atoms, 7×7×7 k-mesh, 12×12×12 k-mesh for the density of states, spin-polarised): 38 s each on 16 vCPUs (AMD EPYC).", "Of these, the runs added for the analysis of the shells (methods run: r²SCAN) used 10 vCPU-minutes.", "Of these, the runs added for the analysis of the Fermi level (methods run: r²SCAN) used 10 vCPU-minutes.", "A calculation may also rest on runs that weren't added for it."]}}